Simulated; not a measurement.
{"formula": "Sr8MgAu2", "space_group": "C2/m", "property": "orbital make-up of the electronic states", "method": {"name": "r²SCAN, with Löwdin's projections of the states", "program": "our DFT code", "known_error": "In our tests on 61 crystals, our DFT code and VASP agreed within 0.05 eV on a centre and 1 point on a share nine times in ten, but another choice of orbitals often changes a share by 10 to 60% of itself, and typically moves a centre by 0.1 eV, or by 0.3 for an early metal's d and 0.7 for a metal's p."}, "notes": ["Our DFT code projects the states on free atoms' orbitals, made orthogonal by Löwdin's method, and our own script averages over energy, so counts and shares are approximate.", "A shell's centre is the mean energy of the middle 80% of its filled states, over all its element's atoms, and its marks are the means around their 10% and 90% points. Its count includes its share of the bonds, so a formally empty shell has one too.", "Energies are from the Fermi level, and states are counted down to −12 eV. A shell may have gaps between its marks, so its centre is a mean and needn't be a level. Weight in a distant band can pull a mark far out, and the centre too.", "Densities of states are of both spins, and are converged to about 5%, except beside narrow peaks and in dips. Those at the Fermi level are averaged over about 0.1 eV, so beside a steep edge they take in its tail.", "The rest of the states lies in shells that aren't named, such as most elements' outer s, or in no orbital, as between the atoms. Most metals' empty p shells aren't projected on, so their neighbours' counts and shares take in part of that weight.", "The empty d shell of Sr is projected on for the shares, and not for the counts.", "The d shell of Sr is wide enough to take in part of the neighbours' states, so its weight at the Fermi level can be too high.", "These states are calculated without spin–orbit coupling, which would split Au 5d."], "structure": {"cell": {"a": 10.125, "b": 14.625, "c": 6.315, "beta": 103.47}, "sites": [["Sr", "4g", 0, 0.2483, 0], ["Sr", "4i", 0.3789, 0, 0.2043], ["Sr", "8j", 0.1944, 0.133, 0.5877], ["Mg", "2a", 0, 0, 0], ["Au", "4h", 0, 0.3151, 0.5]], "relaxed_in": "r²SCAN", "starting_structure": "a calculated one from the Alexandria database"}, "values": {"filled_shells": {"Au 5d": {"electrons_per_atom": 9.9, "centre_eV": -4.68, "lower_mark_eV": -4.8, "upper_mark_eV": -4.6}}, "states_at_the_fermi_level_per_eV_per_atom": 0.86, "mean_states_per_eV_per_atom_in_ranges_from_the_fermi_level": {"−1.5 to 0 eV": 0.6, "−0.3 to 0 eV": 0.94, "0 to 0.3 eV": 0.86, "0 to 1.5 eV": 1.16}, "shares_at_the_fermi_level_percent": {"Sr 4d": 72, "Au 5d": 1, "the rest": 27}, "states_at_the_fermi_level_per_eV_per_atom_of_its_element": {"Sr 4d": 0.86, "Au 5d": 0.042}}, "ground_state": {"method": "r²SCAN", "program": "our DFT code", "energy_above_hull_meV_per_atom": 59, "magnetic_order": "none"}, "notes_on_the_results": {"notes": ["Within 1.5 eV of the Fermi level the density of states, per eV and atom and averaged over about 0.1 eV, is highest (1.58) at +0.95 eV. Within 1.5 eV of the Fermi level it is lowest (0.35) at −1.20 eV."]}, "run_times": {"this_property": ["Our DFT code, r²SCAN single point with density of states, 2 runs (11 atoms, 150 k-points, 704-point k-mesh for the density of states): 52 to 54 s each on 16 vCPUs (AMD EPYC).", "Of these, the runs added for the analysis of the shells (methods run: r²SCAN) used 14 vCPU-minutes.", "Of these, the runs added for the analysis of the Fermi level (methods run: r²SCAN) used 14 vCPU-minutes.", "A calculation may also rest on runs that weren't added for it."]}}